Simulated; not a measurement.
{"formula": "BaAg2GeSe3S", "space_group": "P1", "property": "Seebeck coefficient against doping and temperature", "of": {"carriers": "electrons"}, "method": {"name": "Boltzmann equation at a constant relaxation time, on HSE06's bands with spin–orbit coupling, as our own script fitted them to its levels and r²SCAN's", "program": "The DFT code and BoltzTraP2 26.3.1", "known_error": "In our tests on 16 doped crystals with gaps under 1 eV in r²SCAN, it missed 66 measured coefficients by 20 μV/K in the median, and nine in ten by under 70."}, "notes": ["BoltzTraP2 interpolated the bands from 384 k-points that symmetry leaves distinct, and misses further points near the edges by about 1 meV.", "Each mass is that of one parabolic band with as many electrons and the same conductivity or Seebeck coefficient.", "The values without an axis are for grains of all orientations side by side. In so low a symmetry the axes are the conductivity's principal ones, which are found anew at each doping and temperature.", "While one sign of carrier conducts, the coefficient depends on how the relaxation time changes with energy, and not on its length. The second set of values has scattering in proportion to the density of states, which in doped crystals missed measurements by more, nearly always falling short, and sometimes had the wrong sign.", "Doping only moves the Fermi level in the static crystal's bands, which is crude at 10²¹ per cm³. Phonon drag and polarons are left out, and whether the crystal can be so doped or so heated isn't calculated.", "The remaining notes are on the crystal's structure and ground state.", "r²SCAN+rVV10 puts Cu's and Ag's filled d levels too high, so such a compound's gap is typically 0.6 to 1.1 eV too narrow, and can close."], "caution": "Some of these results are doubtful; see the notes after them.", "structure": {"cell": {"a": 6.412, "b": 6.456, "c": 6.472, "alpha": 112.32, "beta": 114.46, "gamma": 101.35}, "sites": [["Ag", "1a", 0, 0, 0], ["Ag", "1a", 0.3587, 0.3601, 0.9683], ["Ba", "1a", 0.1812, 0.6716, 0.4926], ["Ge", "1a", 0.6652, 0.178, 0.4909], ["Se", "1a", 0.0225, 0.5324, 0.8766], ["Se", "1a", 0.6435, 0.1465, 0.1062], ["Se", "1a", 0.7098, 0.8253, 0.4944], ["S", "1a", 0.3199, 0.1973, 0.4829]], "relaxed_in": "r²SCAN+rVV10", "starting_structure": "a calculated one from the Open Quantum Materials Database"}, "values": {"net_doping_per_cm3": [1e+18, 1e+19, 1e+20, 1e+21], "seebeck_coefficient_microvolt_per_K": {"300 K": [-418, -225, -76, -33], "600 K": [-509, -313, -137, -58], "900 K": [-566, -371, -187, -76]}, "seebeck_coefficient_with_scattering_by_density_of_states_microvolt_per_K": {"300 K": [-365, -179, -45, 38], "600 K": [-454, -259, -89, 37], "900 K": [-502, -308, -124, 24]}, "seebeck_coefficient_by_axis_microvolt_per_K": {"best conducting": {"300 K": [-420, -228, -77, -40], "600 K": [-512, -316, -140, -66], "900 K": [-571, -376, -193, -82]}, "second": {"300 K": [-414, -222, -75, -33], "600 K": [-506, -310, -135, -58], "900 K": [-564, -369, -186, -77]}, "third": {"300 K": [-418, -226, -75, -22], "600 K": [-508, -311, -134, -45], "900 K": [-561, -366, -181, -64]}}, "conductivity_over_relaxation_time_1e18_per_ohm_m_s": {"300 K": [0.077, 0.77, 7.3, 48], "600 K": [0.074, 0.73, 7.0, 45], "900 K": [0.068, 0.68, 6.4, 41]}, "conductivity_over_relaxation_time_by_axis_1e18_per_ohm_m_s": {"best conducting": {"300 K": [0.087, 0.87, 8.5, 63], "600 K": [0.085, 0.85, 8.2, 59], "900 K": [0.08, 0.8, 7.7, 54]}, "second": {"300 K": [0.076, 0.75, 6.9, 44], "600 K": [0.071, 0.7, 6.6, 42], "900 K": [0.065, 0.64, 6.1, 38]}, "third": {"300 K": [0.068, 0.68, 6.4, 36], "600 K": [0.065, 0.65, 6.1, 34], "900 K": [0.06, 0.59, 5.5, 31]}}, "undoped_seebeck_coefficient_microvolt_per_K": {"600 K": -58, "900 K": -42}, "undoped_seebeck_coefficient_with_scattering_by_density_of_states_microvolt_per_K": {"600 K": 210, "900 K": 161}, "undoped_seebeck_coefficient_by_axis_microvolt_per_K": {"best conducting": {"600 K": -18, "900 K": -22}, "second": {"600 K": 73, "900 K": 57}, "third": {"600 K": -292, "900 K": -206}}, "undoped_conductivity_over_relaxation_time_1e18_per_ohm_m_s": {"600 K": 5.9e-05, "900 K": 0.0042}, "undoped_conductivity_over_relaxation_time_by_axis_1e18_per_ohm_m_s": {"best conducting": {"600 K": 7e-05, "900 K": 0.005}, "second": {"600 K": 6.1e-05, "900 K": 0.0043}, "third": {"600 K": 4.6e-05, "900 K": 0.0032}}, "undoped_carriers_of_each_sign_per_cm3": {"600 K": 410000000000000.0, "900 K": 3.1e+16}, "fermi_level_above_the_conduction_band_bottom_eV": {"300 K": [-0.06, 0.01, 0.14, 0.48], "600 K": [-0.17, -0.05, 0.12, 0.45], "900 K": [-0.32, -0.13, 0.08, 0.42]}, "conductivity_mass_in_electron_masses": {"300 K": [0.37, 0.37, 0.39, 0.59], "600 K": [0.38, 0.38, 0.4, 0.62], "900 K": [0.41, 0.42, 0.44, 0.69]}, "seebeck_mass_in_electron_masses": {"300 K": [0.55, 0.55, 0.56, 1.1], "600 K": [0.56, 0.56, 0.58, 0.98], "900 K": [0.59, 0.59, 0.62, 0.88]}, "highest_power_factor_over_relaxation_time_1e10_W_per_m_K2_s": {"300 K": 5.3, "600 K": 15, "900 K": 25}, "doping_at_that_power_factor_per_cm3": {"300 K": 1e+21, "600 K": 1e+21, "900 K": 5e+20}, "seebeck_coefficient_at_that_power_factor_microvolt_per_K": {"300 K": -33, "600 K": -58, "900 K": -96}, "with_a_coefficient_of_at_least_100_microvolt_per_K": {"highest_power_factor_over_relaxation_time_1e10_W_per_m_K2_s": {"300 K": 4.7, "600 K": 13, "900 K": 25}, "doping_at_that_power_factor_per_cm3": {"300 K": 4e+19, "600 K": 1e+20, "900 K": 5e+20}, "seebeck_coefficient_at_that_power_factor_microvolt_per_K": {"300 K": -132, "600 K": -132, "900 K": -100}}, "gap_of_these_bands_eV": 1.13}, "ground_state": {"method": "r²SCAN+rVV10", "program": "dft", "energy_above_hull_meV_per_atom": 3, "magnetic_order": "none"}, "notes_on_the_results": {"notes": ["The bands are r²SCAN's, corrected by a fit to HSE06's own levels at 44 k-points. Near the edges the fit misses a point that is left out of it by about 2 meV, on average.", "The bands have a gap of 1.13 eV, against a gap of 0.60 eV in r²SCAN with spin–orbit coupling.", "Within 0.3 eV of their bottom, the conduction bands have minima at the zone-boundary point k = (0.5, 0.5, −0.5) (one valley) and at Γ (one valley, 0.01 eV higher). Here k is in the reciprocal axes of the conventional cell. Valleys with a barrier of under 15 meV between them count as one.", "The undoped values hang on the gap, and the coefficient above all on the assumption that electrons and holes have the same relaxation time. At 600 and 900 K the two sets disagree even in its sign, so the bands alone don't settle it. At 600 and 900 K they hold only for a perfect crystal, since a real one's defects can outnumber so few carriers. At 600 K the coefficient can be tens of μV/K off, since the sums count no state over 18 kT from the Fermi level. At 300 K the gap is too wide for the sums to give them.", "The highest power factor is sought among the dopings of 10¹⁷ to 10²¹ per cm³ that give the coefficient the carriers' own sign, and leave the Fermi level within 0.5 eV of the gap. At 300 and 600 K it is still rising at one of those limits. At 300, 600 and 900 K its coefficient is under 100 μV/K in size, so the carriers' own conduction of heat would leave a poor thermoelectric."]}, "run_times": {"this_property": ["r²SCAN single point (8 atoms, 4×4×4 k-mesh): 15 s on 4 vCPUs (AMD EPYC).", "r²SCAN single point (8 atoms, 6×6×6 k-mesh): 13 s on 16 vCPUs (AMD EPYC).", "r²SCAN single point with band energies (8 atoms, 5×5×5 k-mesh, bands at 373 k-points): 25 s on 16 vCPUs (AMD EPYC).", "r²SCAN single point with band energies (8 atoms, 5×5×5 k-mesh, bands at 38 k-points): 31 s on 4 vCPUs (AMD EPYC).", "r²SCAN+SOC single point with band energies, 6 runs (8 atoms, 5×5×5 k-mesh): from 39 s (bands at 14 k-points) to 1.7 min (bands at 70 k-points) on 16 vCPUs, summing to 7.1 min.", "Gaussian-process model of a hybrid's correction to the bands, 3 runs: 1 to 2 s each on 4 vCPUs (AMD EPYC), summing to 4 s.", "HSE06+SOC single point with band energies, 2 runs (8 atoms, 3×3×3 k-mesh, light settings): 1.7 min (bands at 12 k-points) and 3.8 min (bands at 18 k-points) on 16 vCPUs.", "BoltzTraP2, band interpolation and Boltzmann transport (8 atoms, 6 bands, 384 irreducible k-points): 6 s on 4 vCPUs (AMD EPYC).", "BoltzTraP2, band interpolation and search for valleys (8 atoms, 6 bands, 384 irreducible k-points): 4 s on 4 vCPUs (AMD EPYC).", "Together these used 3.6 vCPU-hours."]}}